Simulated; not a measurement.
{"formula": "CsMgPO4", "space_group": "P2_1/c", "property": "band gap under pressure", "method": {"name": "r²SCAN, from cells of slightly less and more volume with the shape and atoms relaxed, at 0 K", "program": "dft", "known_error": "In our tests of r²SCAN on nine mostly stiff crystals without moments, the gap's dE/d ln V was on average 1.0 eV from the measured one and its dE/dP 7 meV per GPa, though a soft crystal's error per GPa can be many times that."}, "notes": ["The remaining notes are on the crystal's structure and ground state.", "The gap in r²SCAN is typically 20 to 30% too narrow, by our tests."], "structure": {"cell": {"a": 5.52, "b": 9.015, "c": 11.031, "beta": 119.34}, "sites": [["Cs", "4e", 0.0448, 0.0027, 0.2922], ["Mg", "4e", 0.3381, 0.6799, 0.5815], ["P", "4e", 0.3272, 0.2011, 0.0852], ["O", "4e", 0.0314, 0.2424, 0.4846], ["O", "4e", 0.3328, 0.0314, 0.0857], ["O", "4e", 0.4132, 0.2423, 0.732], ["O", "4e", 0.4716, 0.7385, 0.9625]], "relaxed_in": "r²SCAN", "starting_structure": "a measured one from the Crystallography Open Database"}, "values": {"gap_slope_with_pressure_meV_per_GPa": 152, "gap_slope_with_log_volume_eV": -5.93, "least_direct_gap_slope_with_log_volume_eV": -6.16, "hydrostatic_bulk_modulus_GPa": 39.0}, "ground_state": {"method": "r²SCAN", "program": "dft", "energy_above_hull_meV_per_atom": 0, "band_gap_eV": 5.39, "magnetic_order": "none"}, "notes_on_the_results": {"notes": ["With 2% less and more volume (steps of 0.02 in ln V), and the shape and atoms relaxed, the pressure changes by +0.81 and −0.75 GPa, which is a bulk modulus of 39.0 GPa. Each 1% of volume changes a by 0.15%, b by 0.62% and c by 0.25%, and the angles too.", "The r²SCAN gap changes by +120 meV when squeezed and by −118 meV when stretched, so dE/d ln V is −5.93 eV and dE/dP is 152.1 meV per GPa.", "The least direct gap changes by +124 meV when squeezed and by −122 meV when stretched, so its dE/d ln V is −6.16 eV and its dE/dP is 158.1 meV per GPa."]}, "run_times": {"this_property": ["r²SCAN relaxation in a fixed cell, 7 runs (28 atoms, 90 k-points): from 20 s (2 steps) to 37 s (6 steps) on 16 vCPUs (AMD EPYC), summing to 3.5 min.", "r²SCAN single point with band energies, 3 runs (28 atoms, 24 k-points, bands at 57 k-points): 13 to 16 s each on 16 vCPUs (AMD EPYC), summing to 43 s.", "Together these used 67 vCPU-minutes."]}}